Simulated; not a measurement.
{"formula": "NiIr2", "space_group": "Immm", "property": "band gap", "method": {"name": "HSE06, without phonons or spin–orbit coupling", "program": "dft", "known_error": "In our tests HSE06 closed several narrow gaps, of up to 0.3 eV, and an optical one of 0.75 eV. A zero can also be false where the real crystal has a lower symmetry."}, "values": {"band_gap_eV": 0.0, "band_gap_with_spin_orbit_eV": null}, "structure": {"cell": {"a": 2.703, "b": 3.687, "c": 7.849}, "sites": [["Ni", "2a", 0, 0, 0], ["Ir", "4i", 0, 0, 0.3348]], "relaxed_in": "r²SCAN", "starting_structure": "a calculated one, made by putting other elements into a structure from the Materials Project or the Crystallography Open Database and relaxing it with the learned potential PET-OMat"}, "ground_state": {"method": "r²SCAN", "program": "dft", "energy_above_hull_meV_per_atom": 7, "band_gap_eV": 0.0, "band_gap_with_spin_orbit_eV": 0.0, "magnetic_order": "none"}, "notes_on_the_results": {"notes": ["HSE06 with spin–orbit coupling wasn't run, since so plain a metal would have no gap with it either."]}, "run_times": {"this_property": ["HSE06 single point with band energies (3 atoms, 384 k-points, bands at 11 k-points): 74 s on 16 vCPUs (AMD EPYC)."]}}